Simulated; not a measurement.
{"material": "amorphous Zr₆₀B₂₆Ta₁₄", "nominal_atomic_percent": {"B": 26.0, "Ta": 14.0, "Zr": 60.0}, "how_its_cells_were_made": "The learned potential PET-MAD-S 1.6 cooled 6 melts of about 100 atoms (starting temperature 4300 to 4500 K) at 120 K/ps, with its pressure corrected to DFT's, to 45% of their starting temperature, and then to 300 K in a few ps. VASP, in r²SCAN at one k-point, without spin, then relaxed each glass's atoms and volume at 0 K. So fast a quench leaves more disorder than a real glass has, and the composition may really crystallise or unmix.", "cell": "Number 1 of 6. One cell's values scatter about the glass's.", "atoms_in_the_cell": {"B": 26, "Ta": 14, "Zr": 60}, "structure": {"method": "A learned potential's quench, relaxed in r²SCAN by VASP.", "cubic_cell_side_angstrom": 12.216, "positions_angstrom": {"B": [[6.77, 9.72, 3.28], [11.01, 6.91, 0.27], [6.96, 7.04, 8.4], [12.06, 2.79, 9.24], [11.68, 7.25, 8.19], [4.15, 2.79, 4.22], [0.55, 1.75, 5.37], [10.88, 5.16, 0.19], [7.79, 4.05, 11.03], [0.52, 10.77, 8.86], [6.31, 1.09, 6.48], [7.89, 0.92, 11.55], [5.46, 9.7, 9.7], [9.55, 1.38, 11.2], [4.69, 10.99, 6.92], [8.37, 2.56, 11.58], [0.4, 6.49, 4.12], [7.08, 6.81, 10.12], [4.3, 3.75, 7.91], [4.35, 11.62, 0.7], [7.76, 9.2, 2.02], [1.39, 12.12, 9.47], [8.61, 10.91, 6.02], [6.06, 8.79, 2.05], [3.56, 7.45, 5.51], [8.7, 6.33, 4.17]], "Ta": [[8.53, 0.92, 6.04], [11.58, 0.86, 10.15], [8.47, 4.22, 1.05], [8.66, 11.36, 3.42], [2.44, 6.41, 11.53], [11.3, 2.04, 7.18], [1.01, 0.13, 7.17], [8.69, 4.12, 3.86], [8.91, 6.34, 11.58], [1.94, 2.12, 8.94], [7.64, 8.97, 9.57], [11.92, 6.3, 10.56], [4.29, 5.93, 7.06], [3.15, 4.77, 9.46]], "Zr": [[3.76, 9.56, 11.79], [4.15, 1.18, 2.25], [10.15, 11.5, 8.14], [10.49, 6.31, 2.55], [6.74, 8.57, 12.0], [1.49, 6.78, 6.34], [11.14, 11.46, 1.91], [3.38, 10.85, 8.89], [0.79, 8.31, 0.5], [6.76, 1.6, 3.9], [12.02, 4.2, 4.85], [0.62, 10.74, 11.28], [6.41, 4.64, 8.96], [2.42, 3.32, 6.36], [12.17, 9.4, 6.94], [10.17, 3.68, 10.43], [7.42, 6.69, 2.14], [0.5, 1.29, 0.65], [9.8, 8.9, 0.98], [5.45, 8.73, 7.25], [9.17, 11.24, 11.18], [5.74, 3.44, 5.98], [11.93, 8.94, 3.62], [5.91, 11.78, 10.8], [3.27, 5.24, 4.22], [10.88, 11.38, 5.28], [2.05, 11.12, 1.54], [3.92, 0.73, 5.69], [1.32, 11.89, 4.15], [9.05, 3.73, 6.71], [4.87, 1.55, 8.59], [8.78, 1.45, 1.54], [11.11, 3.4, 1.87], [5.52, 7.68, 4.3], [5.69, 4.08, 2.5], [3.39, 3.76, 0.24], [2.9, 9.82, 5.86], [10.61, 1.69, 4.05], [10.59, 6.51, 5.75], [6.89, 11.34, 8.02], [4.73, 7.35, 9.81], [10.78, 8.89, 9.86], [2.98, 0.69, 11.3], [1.65, 8.17, 9.24], [4.38, 10.32, 2.9], [0.22, 4.8, 8.16], [1.71, 2.57, 3.22], [2.3, 7.99, 3.45], [8.84, 8.69, 4.24], [7.37, 6.11, 6.18], [8.05, 1.7, 9.18], [6.01, 2.42, 11.9], [0.82, 3.74, 11.24], [5.95, 5.46, 11.91], [0.99, 5.53, 1.63], [6.8, 11.37, 1.31], [4.34, 7.11, 1.58], [6.31, 10.98, 5.15], [8.95, 8.81, 7.19], [9.32, 6.21, 8.72]]}}, "density": {"method": "The volume that VASP's r²SCAN gave after the learned potential's quench.", "known_error": "Against 31 measured amorphous metals it was 3% high on average, and its root-mean-square error in a change was 9%.", "g_per_cm3": 7.55}, "resistivity": {"method": "Calculated by the Kubo–Greenwood formula, in r²SCAN without spin, by our plane-wave PAW DFT code, at 500 eV on a shifted 3×3×3 mesh. The formula's delta function is broadened to a half-width of 0.1 eV at 1/e of its height. The conductivity is averaged over the axes. The structure is VASP's relaxed one, with no thermal motion, so the temperature enters only by the Fermi function. Spin–orbit coupling, localisation beyond the cell, and a real sample's impurities, voids and surfaces are left out.", "known_error": "It narrowly missed our bar on 93 measured amorphous metals with under 40% of Mn, Fe and Co. It was about 10% low on average, and the root-mean-square error of the logarithm was 26% (32% among films), against 53% for one constant. By a split made afterwards, the 71 that are based on transition metals give 21% against 28%, with 83% of clearly different pairs in the right order, where our bar is 85%. All ten that measure over 300 µΩ cm came out at 0.4 to 0.7 of that. Only one of the 93 held nitrogen, and none was a boride or phosphide of an early transition metal.", "at_300_k_microohm_cm": 193.0, "at_other_broadenings_microohm_cm": {"0.05 eV": 189.0, "0.2 eV": 191.0, "0.4 eV": 179.0}, "notes_on_the_results": {"cautions": ["Among the checked alloys that were calculated at 100 to 200 µΩ cm, one constant did as well as this method (22%), so a small difference from another such alloy may not be real."]}}, "density_of_states": {"method": "Our sums over the same levels, in r²SCAN without spin, by our plane-wave PAW DFT code, each broadened by exp(−x²/s²) with s = 0.15 eV, and counting both spins.", "known_error": "It wasn't checked against measurements. A measured Sommerfeld coefficient is larger than the bare one, by the electrons' coupling to vibrations and spins.", "at_the_fermi_level_per_ev_and_atom": 0.77}, "run_times": ["r²SCAN ground state and Kubo–Greenwood sums in our DFT code (100 atoms): 232 s on 16 vCPUs (AMD EPYC)."]}